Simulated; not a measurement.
{"material": "amorphous Mg₀.₈Si₀.₂O₁.₀₃N₀.₁₁ on 4H-SiC", "family": "amorphous insulators on GaN and silicon carbide", "design": {"channel": "4H-SiC", "host": "Mg", "guest": "Si", "share": 0.2, "nitrogen": 0.1}, "what": "one periodic stack of amorphous Mg₀.₈Si₀.₂O₁.₀₃N₀.₁₁ and 4H-SiC(0001), with two interfaces", "formula": "Mg44C120H24N8O66Si131", "method": "Quenched from the melt with the learned potential PET-MAD, and partly relaxed in r²SCAN with the channel's inner planes held. The barriers use this stack's line-up, HSE06 edges for the channel, and dielectric-dependent PBE0 edges for the vibrating glass. The channel is two mirrored halves, whose backs are capped with hydrogen and face each other across a gap.", "check_against_measurements": {"summary": "Barriers for holes were compared with 18 photoemission values from three groups, mostly of simple oxides on GaN. A change of insulator within one group's values was 0.63 eV off, against 1.03 eV for predicting no change, but among the metal oxides alone it was hardly better than predicting no change. Barriers for electrons failed the same check (1.6 eV off, no better than no change), and oxynitrides, the interface's own dipole and the other properties are unchecked.", "properties": {"barrier for holes": {"bar": "missed, with an error in a change of 0.63 eV, where 0.5 was allowed and predicting no change gives 1.03", "least_change_taken_as_resolved": "0.65 eV"}}, "failed": {"barrier for electrons": "an error in a change of 1.63 eV, against a bar of 0.50 and 1.60 for predicting no change"}}, "known_limit": "Against 12 measured cases on GaN and SiC, ten of this method's conduction edges were within about 0.8 eV, as often high as low. MgO's was about 3 eV too low, and that of an oxide of Al and Ti 1.5 eV too high. So a change in the barrier for electrons between insulators was no better than predicting none.", "caveats": ["By our own rule, a cell is partly crystallised if its cations' strongest Bragg peak is over half a perfect crystal's. Glassy ones have 0.15 to 0.4 of it, and some lie between.", "The hybrid's gaps of these glasses can miss those of real films by about 2 eV either way. Silica's is 9.9 eV against a measured 8.9 (Afanas'ev and Stesmans, 2000), and MgO's barriers on GaN are 2.3 eV for holes and 0.1 for electrons, against a measured 1.2 and 2.8 (Supardan and colleagues, 2019)."], "why_null": "On GaN, this method put the conduction edge about 3 eV too low for MgO, and 1.5 eV too high for an oxide of Al and Ti, so it gives no barrier for electrons for insulators like those.", "quench_ps": 13.8, "partly_crystallised": false, "strongest_bragg_peak_of_the_cations": 0.181, "barriers_ev": {"electrons": null, "holes": 1.916}, "r2scan_gap_at_one_k_point_ev": 1.694, "largest_force_left_ev_angstrom": 0.073, "structure_from_learned_potential": {"lattice_angstrom": [[9.228, 5.328, 0.0], [-9.228, 5.328, 0.0], [0.0, 0.0, 44.983]], "sites_fractional": [["Si", 0.9945, 0.5038, 0.6102], ["Si", 0.1567, 0.8327, 0.6074], ["Si", 0.9915, 0.0002, 0.6111], ["Si", 0.1624, 0.3395, 0.6093], ["Si", 0.332, 0.6777, 0.6102], ["Si", 0.3282, 0.169, 0.6086], ["Si", 0.4954, 0.5026, 0.6086], ["Si", 0.6636, 0.8381, 0.6112], ["Si", 0.4982, 0.0037, 0.6108], ["Si", 0.6618, 0.333, 0.6096], ["Si", 0.8244, 0.666, 0.6102], ["Si", 0.8251, 0.1665, 0.6092], ["C", 0.1622, 0.6682, 0.5954], ["C", 0.3286, 0.0001, 0.5963], ["C", 0.1608, 0.1694, 0.5965], ["C", 0.3291, 0.506, 0.5959], ["C", 0.4985, 0.8387, 0.5958], ["C", 0.4956, 0.3346, 0.5952], ["C", 0.6622, 0.67, 0.5958], ["C", 0.8296, 0.0018, 0.5954], ["C", 0.6604, 0.1674, 0.595], ["C", 0.8288, 0.5007, 0.5954], ["C", 0.9926, 0.8347, 0.5954], ["C", 0.9949, 0.3367, 0.5965], ["Si", 0.1658, 0.6665, 0.5532], ["Si", 0.3329, 0.9999, 0.5534], ["Si", 0.1653, 0.1671, 0.5537], ["Si", 0.3327, 0.5014, 0.5535], ["Si", 0.5003, 0.8345, 0.5537], ["Si", 0.4995, 0.3335, 0.5533], ["Si", 0.6663, 0.6677, 0.5537], ["Si", 0.8325, 0.9998, 0.5536], ["Si", 0.6654, 0.1663, 0.5533], ["Si", 0.8326, 0.5, 0.5535], ["Si", 0.9982, 0.8335, 0.5534], ["Si", 0.999, 0.3342, 0.5536], ["C", 0.1667, 0.5, 0.5394], ["C", 0.3333, 0.8333, 0.5394], ["C", 0.1667, 1.0, 0.5394], ["C", 0.3333, 0.3333, 0.5394], ["C", 0.5, 0.6667, 0.5394], ["C", 0.5, 0.1667, 0.5394], ["C", 0.6667, 0.5, 0.5394], ["C", 0.8333, 0.8333, 0.5394], ["C", 0.6667, 1.0, 0.5394], ["C", 0.8333, 0.3333, 0.5394], ["C", 0.0, 0.6667, 0.5394], ["C", 0.0, 0.1667, 0.5394], ["Si", 0.1667, 0.5, 0.4973], ["Si", 0.3333, 0.8333, 0.4973], ["Si", 0.1667, 1.0, 0.4973], ["Si", 0.3333, 0.3333, 0.4973], ["Si", 0.5, 0.6667, 0.4973], ["Si", 0.5, 0.1667, 0.4973], ["Si", 0.6667, 0.5, 0.4973], ["Si", 0.8333, 0.8333, 0.4973], ["Si", 0.6667, 1.0, 0.4973], ["Si", 0.8333, 0.3333, 0.4973], ["Si", 0.0, 0.6667, 0.4973], ["Si", 0.0, 0.1667, 0.4973], ["C", 0.1667, 0.6667, 0.4832], ["C", 0.3333, 0.0, 0.4832], ["C", 0.1667, 0.1667, 0.4832], ["C", 0.3333, 0.5, 0.4832], ["C", 0.5, 0.8333, 0.4832], ["C", 0.5, 0.3333, 0.4832], ["C", 0.6667, 0.6667, 0.4832], ["C", 0.8333, 0.0, 0.4832], ["C", 0.6667, 0.1667, 0.4832], ["C", 0.8333, 0.5, 0.4832], ["C", 0.0, 0.8333, 0.4832], ["C", 0.0, 0.3333, 0.4832], ["Si", 0.1667, 0.6667, 0.4413], ["Si", 0.3333, 0.0, 0.4413], ["Si", 0.1667, 0.1667, 0.4413], ["Si", 0.3333, 0.5, 0.4413], ["Si", 0.5, 0.8333, 0.4413], ["Si", 0.5, 0.3333, 0.4413], ["Si", 0.6667, 0.6667, 0.4413], ["Si", 0.8333, 0.0, 0.4413], ["Si", 0.6667, 0.1667, 0.4413], ["Si", 0.8333, 0.5, 0.4413], ["Si", 0.0, 0.8333, 0.4413], ["Si", 0.0, 0.3333, 0.4413], ["C", 1.0, 0.5, 0.4274], ["C", 0.1667, 0.8333, 0.4274], ["C", 0.0, 0.0, 0.4274], ["C", 0.1667, 0.3333, 0.4274], ["C", 0.3333, 0.6667, 0.4274], ["C", 0.3333, 0.1667, 0.4274], ["C", 0.5, 0.5, 0.4274], ["C", 0.6667, 0.8333, 0.4274], ["C", 0.5, 1.0, 0.4274], ["C", 0.6667, 0.3333, 0.4274], ["C", 0.8333, 0.6667, 0.4274], ["C", 0.8333, 0.1667, 0.4274], ["Si", 1.0, 0.5, 0.3853], ["Si", 0.1667, 0.8333, 0.3853], ["Si", 0.0, 0.0, 0.3853], ["Si", 0.1667, 0.3333, 0.3853], ["Si", 0.3333, 0.6667, 0.3853], ["Si", 0.3333, 0.1667, 0.3853], ["Si", 0.5, 0.5, 0.3853], ["Si", 0.6667, 0.8333, 0.3853], ["Si", 0.5, 1.0, 0.3853], ["Si", 0.6667, 0.3333, 0.3853], ["Si", 0.8333, 0.6667, 0.3853], ["Si", 0.8333, 0.1667, 0.3853], ["C", 0.1667, 0.6667, 0.3713], ["C", 0.3333, 0.0, 0.3713], ["C", 0.1667, 0.1667, 0.3713], ["C", 0.3333, 0.5, 0.3713], ["C", 0.5, 0.8333, 0.3713], ["C", 0.5, 0.3333, 0.3713], ["C", 0.6667, 0.6667, 0.3713], ["C", 0.8333, 0.0, 0.3713], ["C", 0.6667, 0.1667, 0.3713], ["C", 0.8333, 0.5, 0.3713], ["C", 0.0, 0.8333, 0.3713], ["C", 0.0, 0.3333, 0.3713], ["H", 0.1667, 0.6667, 0.3475], ["H", 0.3333, 0.0, 0.3475], ["H", 0.1667, 0.1667, 0.3475], ["H", 0.3333, 0.5, 0.3475], ["H", 0.5, 0.8333, 0.3475], ["H", 0.5, 0.3333, 0.3475], ["H", 0.6667, 0.6667, 0.3475], ["H", 0.8333, 0.0, 0.3475], ["H", 0.6667, 0.1667, 0.3475], ["H", 0.8333, 0.5, 0.3475], ["H", 0.0, 0.8333, 0.3475], ["H", 0.0, 0.3333, 0.3475], ["Si", 0.0066, 0.5011, 0.0017], ["Si", 0.1692, 0.8304, 0.9999], ["Si", 0.002, 0.9967, 0.9986], ["Si", 0.1686, 0.3351, 0.9992], ["Si", 0.3411, 0.6717, 0.0001], ["Si", 0.3395, 0.1664, 0.0011], ["Si", 0.503, 0.5017, 0.0004], ["Si", 0.6706, 0.8352, 0.9992], ["Si", 0.5038, 0.0012, 0.0013], ["Si", 0.6683, 0.3311, 0.0023], ["Si", 0.8389, 0.6679, 0.0013], ["Si", 0.8377, 0.165, 0.9998], ["C", 0.1718, 0.6675, 0.0146], ["C", 0.3353, 0.9988, 0.014], ["C", 0.1701, 0.1663, 0.0121], ["C", 0.3358, 0.5011, 0.0137], ["C", 0.5064, 0.8367, 0.0141], ["C", 0.5027, 0.3342, 0.0147], ["C", 0.6704, 0.6682, 0.0136], ["C", 0.8374, 0.9991, 0.0135], ["C", 0.671, 0.1663, 0.0146], ["C", 0.8361, 0.499, 0.014], ["C", 0.0046, 0.834, 0.0142], ["C", 0.0025, 0.3324, 0.0142], ["Si", 0.1677, 0.6669, 0.0563], ["Si", 0.3332, 0.9995, 0.0563], ["Si", 0.167, 0.1665, 0.0555], ["Si", 0.3333, 0.5001, 0.0558], ["Si", 0.5013, 0.834, 0.0562], ["Si", 0.5001, 0.3335, 0.0566], ["Si", 0.6672, 0.6673, 0.056], ["Si", 0.834, 0.9996, 0.0557], ["Si", 0.6676, 0.1664, 0.0565], ["Si", 0.8337, 0.4998, 0.0564], ["Si", 0.0008, 0.8339, 0.0561], ["Si", 0.0006, 0.3331, 0.0561], ["C", 0.1667, 0.5, 0.0698], ["C", 0.3333, 0.8333, 0.0698], ["C", 0.1667, 1.0, 0.0698], ["C", 0.3333, 0.3333, 0.0698], ["C", 0.5, 0.6667, 0.0698], ["C", 0.5, 0.1667, 0.0698], ["C", 0.6667, 0.5, 0.0698], ["C", 0.8333, 0.8333, 0.0698], ["C", 0.6667, 1.0, 0.0698], ["C", 0.8333, 0.3333, 0.0698], ["C", 0.0, 0.6667, 0.0698], ["C", 0.0, 0.1667, 0.0698], ["Si", 0.1667, 0.5, 0.1119], ["Si", 0.3333, 0.8333, 0.1119], ["Si", 0.1667, 1.0, 0.1119], ["Si", 0.3333, 0.3333, 0.1119], ["Si", 0.5, 0.6667, 0.1119], ["Si", 0.5, 0.1667, 0.1119], ["Si", 0.6667, 0.5, 0.1119], ["Si", 0.8333, 0.8333, 0.1119], ["Si", 0.6667, 1.0, 0.1119], ["Si", 0.8333, 0.3333, 0.1119], ["Si", 0.0, 0.6667, 0.1119], ["Si", 0.0, 0.1667, 0.1119], ["C", 0.1667, 0.6667, 0.126], ["C", 0.3333, 0.0, 0.126], ["C", 0.1667, 0.1667, 0.126], ["C", 0.3333, 0.5, 0.126], ["C", 0.5, 0.8333, 0.126], ["C", 0.5, 0.3333, 0.126], ["C", 0.6667, 0.6667, 0.126], ["C", 0.8333, 0.0, 0.126], ["C", 0.6667, 0.1667, 0.126], ["C", 0.8333, 0.5, 0.126], ["C", 0.0, 0.8333, 0.126], ["C", 0.0, 0.3333, 0.126], ["Si", 0.1667, 0.6667, 0.1679], ["Si", 0.3333, 0.0, 0.1679], ["Si", 0.1667, 0.1667, 0.1679], ["Si", 0.3333, 0.5, 0.1679], ["Si", 0.5, 0.8333, 0.1679], ["Si", 0.5, 0.3333, 0.1679], ["Si", 0.6667, 0.6667, 0.1679], ["Si", 0.8333, 0.0, 0.1679], ["Si", 0.6667, 0.1667, 0.1679], ["Si", 0.8333, 0.5, 0.1679], ["Si", 0.0, 0.8333, 0.1679], ["Si", 0.0, 0.3333, 0.1679], ["C", 1.0, 0.5, 0.1818], ["C", 0.1667, 0.8333, 0.1818], ["C", 0.0, 0.0, 0.1818], ["C", 0.1667, 0.3333, 0.1818], ["C", 0.3333, 0.6667, 0.1818], ["C", 0.3333, 0.1667, 0.1818], ["C", 0.5, 0.5, 0.1818], ["C", 0.6667, 0.8333, 0.1818], ["C", 0.5, 1.0, 0.1818], ["C", 0.6667, 0.3333, 0.1818], ["C", 0.8333, 0.6667, 0.1818], ["C", 0.8333, 0.1667, 0.1818], ["Si", 1.0, 0.5, 0.2239], ["Si", 0.1667, 0.8333, 0.2239], ["Si", 0.0, 0.0, 0.2239], ["Si", 0.1667, 0.3333, 0.2239], ["Si", 0.3333, 0.6667, 0.2239], ["Si", 0.3333, 0.1667, 0.2239], ["Si", 0.5, 0.5, 0.2239], ["Si", 0.6667, 0.8333, 0.2239], ["Si", 0.5, 1.0, 0.2239], ["Si", 0.6667, 0.3333, 0.2239], ["Si", 0.8333, 0.6667, 0.2239], ["Si", 0.8333, 0.1667, 0.2239], ["C", 0.1667, 0.6667, 0.2379], ["C", 0.3333, 0.0, 0.2379], ["C", 0.1667, 0.1667, 0.2379], ["C", 0.3333, 0.5, 0.2379], ["C", 0.5, 0.8333, 0.2379], ["C", 0.5, 0.3333, 0.2379], ["C", 0.6667, 0.6667, 0.2379], ["C", 0.8333, 0.0, 0.2379], ["C", 0.6667, 0.1667, 0.2379], ["C", 0.8333, 0.5, 0.2379], ["C", 0.0, 0.8333, 0.2379], ["C", 0.0, 0.3333, 0.2379], ["H", 0.1667, 0.6667, 0.2617], ["H", 0.3333, 0.0, 0.2617], ["H", 0.1667, 0.1667, 0.2617], ["H", 0.3333, 0.5, 0.2617], ["H", 0.5, 0.8333, 0.2617], ["H", 0.5, 0.3333, 0.2617], ["H", 0.6667, 0.6667, 0.2617], ["H", 0.8333, 0.0, 0.2617], ["H", 0.6667, 0.1667, 0.2617], ["H", 0.8333, 0.5, 0.2617], ["H", 0.0, 0.8333, 0.2617], ["H", 0.0, 0.3333, 0.2617], ["Mg", 0.5386, 0.9649, 0.7385], ["O", 0.2126, 0.1032, 0.8501], ["O", 0.4471, 0.6546, 0.808], ["Mg", 0.0313, 0.9194, 0.8414], ["O", 0.2952, 0.2565, 0.7492], ["O", 0.1035, 0.5889, 0.726], ["N", 0.8544, 0.5535, 0.7449], ["O", 0.4946, 0.0055, 0.6481], ["O", 0.4464, 0.8833, 0.8936], ["Mg", 0.8375, 0.0924, 0.7321], ["O", 0.5059, 0.0229, 0.9646], ["O", 0.0962, 0.5833, 0.7993], ["Mg", 0.9773, 0.8584, 0.7828], ["Mg", 0.2195, 0.7752, 0.7823], ["Mg", 0.9326, 0.3893, 0.7195], ["Mg", 0.3085, 0.9124, 0.6693], ["O", 0.6756, 0.7676, 0.9074], ["N", 0.8269, 0.6564, 0.6484], ["O", 0.8649, 0.9355, 0.7104], ["Mg", 0.1532, 0.214, 0.8216], ["Mg", 0.9637, 0.2939, 0.8756], ["Si", 0.0127, 0.6714, 0.7293], ["Mg", 0.3132, 0.0457, 0.8171], ["O", 0.8245, 0.6802, 0.8044], ["O", 0.1512, 0.7262, 0.9017], ["O", 0.5253, 0.17, 0.9147], ["Mg", 0.824, 0.0194, 0.67], ["O", 0.1673, 0.3549, 0.859], ["O", 0.1332, 0.8138, 0.6452], ["O", 0.5039, 0.5005, 0.9641], ["N", 0.886, 0.7786, 0.8708], ["N", 0.4103, 0.0786, 0.7672], ["O", 0.9997, 0.5305, 0.6479], ["Mg", 0.3361, 0.3394, 0.9441], ["O", 0.4372, 0.3128, 0.693], ["O", 0.1686, 0.363, 0.6462], ["O", 0.6637, 0.8504, 0.6474], ["Mg", 0.8012, 0.9227, 0.8754], ["O", 0.7539, 0.3393, 0.8001], ["Mg", 0.6327, 0.475, 0.6667], ["Si", 0.464, 0.6794, 0.7718], ["N", 0.6183, 0.2689, 0.8556], ["O", 0.9793, 0.9963, 0.6473], ["O", 0.1631, 0.8186, 0.9636], ["O", 0.6294, 0.7381, 0.7619], ["O", 0.4924, 0.6903, 0.7002], ["Si", 0.2963, 0.7301, 0.8875], ["Mg", 0.4958, 0.0666, 0.8721], ["N", 0.7461, 0.5496, 0.9102], ["Mg", 0.8088, 0.0399, 0.8079], ["Mg", 0.6826, 0.7512, 0.7184], ["O", 0.6996, 0.0469, 0.7713], ["Mg", 0.8352, 0.4817, 0.9428], ["O", 0.0985, 0.8197, 0.7499], ["Si", 0.5123, 0.1657, 0.9489], ["O", 0.9823, 0.0173, 0.8077], ["O", 0.242, 0.4499, 0.6993], ["Si", 0.9806, 0.6679, 0.6587], ["Mg", 0.3793, 0.5626, 0.6659], ["O", 0.3687, 0.8705, 0.7079], ["O", 0.9562, 0.2603, 0.6918], ["O", 0.3535, 0.6938, 0.9645], ["Mg", 0.4826, 0.8246, 0.8344], ["Mg", 0.5254, 0.8612, 0.6754], ["O", 0.1653, 0.335, 0.9627], ["Si", 0.7154, 0.6484, 0.8839], ["Mg", 0.2197, 0.5214, 0.8235], ["O", 0.9932, 0.9803, 0.9618], ["O", 0.4594, 0.9929, 0.8286], ["Si", 0.6988, 0.4494, 0.7262], ["Mg", 0.3107, 0.6602, 0.7205], ["Mg", 0.9915, 0.3292, 0.9409], ["Mg", 0.675, 0.6439, 0.9421], ["Mg", 0.9467, 0.5917, 0.8868], ["O", 0.0039, 0.7239, 0.6945], ["O", 0.3188, 0.1559, 0.645], ["O", 0.3974, 0.787, 0.7635], ["O", 0.5776, 0.3788, 0.7551], ["O", 0.1292, 0.8564, 0.8116], ["O", 0.845, 0.1608, 0.9636], ["Mg", 0.6911, 0.343, 0.8961], ["Mg", 0.9839, 0.6503, 0.8214], ["O", 0.8468, 0.2217, 0.8365], ["O", 0.2919, 0.6817, 0.8535], ["O", 0.6712, 0.8342, 0.9622], ["O", 0.9674, 0.2847, 0.7505], ["O", 0.6476, 0.5509, 0.7092], ["Mg", 0.3594, 0.4906, 0.8813], ["Mg", 0.6832, 0.1926, 0.6721], ["O", 0.3396, 0.6994, 0.6467], ["O", 0.8105, 0.1612, 0.6447], ["O", 0.3205, 0.6184, 0.9091], ["O", 0.6911, 0.8912, 0.8382], ["Mg", 0.4942, 0.3554, 0.8453], ["O", 0.942, 0.102, 0.8987], ["Mg", 0.1744, 0.3442, 0.7573], ["O", 0.656, 0.327, 0.6457], ["Mg", 0.183, 0.6589, 0.9422], ["O", 0.3299, 0.3225, 0.9036], ["O", 0.4912, 0.4998, 0.6447], ["O", 0.0107, 0.5036, 0.965], ["Mg", 0.7415, 0.5028, 0.7828], ["O", 0.6558, 0.3143, 0.9647], ["O", 0.6711, 0.0326, 0.7022], ["Mg", 0.848, 0.0077, 0.9391], ["Mg", 0.4217, 0.4505, 0.7204], ["Si", 0.414, 0.24, 0.7683], ["O", 0.4031, 0.2704, 0.8046], ["Si", 0.2969, 0.181, 0.6793], ["Mg", 0.285, 0.9739, 0.7314], ["Si", 0.1162, 0.3147, 0.6805], ["N", 0.9036, 0.3908, 0.9087], ["O", 0.3548, 0.5356, 0.7527], ["O", 0.7266, 0.3406, 0.7061], ["Mg", 0.5025, 0.7798, 0.9301], ["Mg", 0.6624, 0.699, 0.824], ["Mg", 0.0143, 0.8284, 0.9413], ["Si", 0.7718, 0.3267, 0.8367], ["Mg", 0.5863, 0.1147, 0.7933], ["O", 0.1373, 0.3513, 0.7986], ["Mg", 0.0176, 0.9363, 0.686], ["Mg", 0.9683, 0.3753, 0.7882], ["N", 0.5687, 0.5617, 0.8604], ["Mg", 0.1593, 0.1886, 0.8835], ["O", 0.3704, 0.1771, 0.9635], ["O", 0.846, 0.665, 0.9647], ["O", 0.1481, 0.1831, 0.6875], ["O", 0.8988, 0.4884, 0.8484], ["O", 0.2363, 0.0191, 0.6936]]}, "structure_after_r2scan": {"lattice_angstrom": [[9.228, 5.328, 0.0], [-9.228, 5.328, 0.0], [0.0, 0.0, 44.983]], "sites_fractional": [["Si", 0.9952, 0.5007, 0.6095], ["Si", 0.1566, 0.8306, 0.6069], ["Si", 0.9932, 0.9995, 0.6104], ["Si", 0.164, 0.3355, 0.609], ["Si", 0.3321, 0.6748, 0.61], ["Si", 0.3299, 0.1674, 0.6077], ["Si", 0.4969, 0.5001, 0.6085], ["Si", 0.6653, 0.8369, 0.611], ["Si", 0.4986, 0.0013, 0.6107], ["Si", 0.6625, 0.3306, 0.6088], ["Si", 0.8258, 0.6643, 0.6099], ["Si", 0.8255, 0.1648, 0.6091], ["C", 0.163, 0.6664, 0.5951], ["C", 0.3289, 0.9979, 0.596], ["C", 0.1623, 0.1674, 0.5958], ["C", 0.3301, 0.5038, 0.596], ["C", 0.4988, 0.8362, 0.5958], ["C", 0.4968, 0.3333, 0.5946], ["C", 0.6631, 0.6685, 0.5958], ["C", 0.8304, 0.0008, 0.5952], ["C", 0.6609, 0.1653, 0.5947], ["C", 0.8296, 0.4989, 0.595], ["C", 0.9933, 0.8336, 0.5951], ["C", 0.9964, 0.3342, 0.5964], ["Si", 0.1661, 0.6662, 0.5532], ["Si", 0.333, 0.9993, 0.5534], ["Si", 0.1653, 0.1667, 0.5535], ["Si", 0.333, 0.5012, 0.5536], ["Si", 0.5004, 0.8341, 0.5538], ["Si", 0.4998, 0.3335, 0.5531], ["Si", 0.6665, 0.6675, 0.5537], ["Si", 0.8326, 0.9996, 0.5536], ["Si", 0.6652, 0.1657, 0.5533], ["Si", 0.8327, 0.4996, 0.5534], ["Si", 0.9981, 0.8334, 0.5533], ["Si", 0.9991, 0.3336, 0.5537], ["C", 0.1667, 0.5, 0.5394], ["C", 0.3333, 0.8333, 0.5394], ["C", 0.1667, 1.0, 0.5394], ["C", 0.3333, 0.3333, 0.5394], ["C", 0.5, 0.6667, 0.5394], ["C", 0.5, 0.1667, 0.5394], ["C", 0.6667, 0.5, 0.5394], ["C", 0.8333, 0.8333, 0.5394], ["C", 0.6667, 1.0, 0.5394], ["C", 0.8333, 0.3333, 0.5394], ["C", 0.0, 0.6667, 0.5394], ["C", 0.0, 0.1667, 0.5394], ["Si", 0.1667, 0.5, 0.4973], ["Si", 0.3333, 0.8333, 0.4973], ["Si", 0.1667, 1.0, 0.4973], ["Si", 0.3333, 0.3333, 0.4973], ["Si", 0.5, 0.6667, 0.4973], ["Si", 0.5, 0.1667, 0.4973], ["Si", 0.6667, 0.5, 0.4973], ["Si", 0.8333, 0.8333, 0.4973], ["Si", 0.6667, 1.0, 0.4973], ["Si", 0.8333, 0.3333, 0.4973], ["Si", 0.0, 0.6667, 0.4973], ["Si", 0.0, 0.1667, 0.4973], ["C", 0.1667, 0.6667, 0.4832], ["C", 0.3333, 0.0, 0.4832], ["C", 0.1667, 0.1667, 0.4832], ["C", 0.3333, 0.5, 0.4832], ["C", 0.5, 0.8333, 0.4832], ["C", 0.5, 0.3333, 0.4832], ["C", 0.6667, 0.6667, 0.4832], ["C", 0.8333, 0.0, 0.4832], ["C", 0.6667, 0.1667, 0.4832], ["C", 0.8333, 0.5, 0.4832], ["C", 0.0, 0.8333, 0.4832], ["C", 0.0, 0.3333, 0.4832], ["Si", 0.1667, 0.6667, 0.4413], ["Si", 0.3333, 0.0, 0.4413], ["Si", 0.1667, 0.1667, 0.4413], ["Si", 0.3333, 0.5, 0.4413], ["Si", 0.5, 0.8333, 0.4413], ["Si", 0.5, 0.3333, 0.4413], ["Si", 0.6667, 0.6667, 0.4413], ["Si", 0.8333, 0.0, 0.4413], ["Si", 0.6667, 0.1667, 0.4413], ["Si", 0.8333, 0.5, 0.4413], ["Si", 0.0, 0.8333, 0.4413], ["Si", 0.0, 0.3333, 0.4413], ["C", 1.0, 0.5, 0.4274], ["C", 0.1667, 0.8333, 0.4274], ["C", 0.0, 0.0, 0.4274], ["C", 0.1667, 0.3333, 0.4274], ["C", 0.3333, 0.6667, 0.4274], ["C", 0.3333, 0.1667, 0.4274], ["C", 0.5, 0.5, 0.4274], ["C", 0.6667, 0.8333, 0.4274], ["C", 0.5, 1.0, 0.4274], ["C", 0.6667, 0.3333, 0.4274], ["C", 0.8333, 0.6667, 0.4274], ["C", 0.8333, 0.1667, 0.4274], ["Si", 1.0, 0.5, 0.3853], ["Si", 0.1667, 0.8333, 0.3853], ["Si", 0.0, 0.0, 0.3853], ["Si", 0.1667, 0.3333, 0.3853], ["Si", 0.3333, 0.6667, 0.3853], ["Si", 0.3333, 0.1667, 0.3853], ["Si", 0.5, 0.5, 0.3853], ["Si", 0.6667, 0.8333, 0.3853], ["Si", 0.5, 1.0, 0.3853], ["Si", 0.6667, 0.3333, 0.3853], ["Si", 0.8333, 0.6667, 0.3853], ["Si", 0.8333, 0.1667, 0.3853], ["C", 0.1667, 0.6667, 0.3713], ["C", 0.3333, 0.0, 0.3713], ["C", 0.1667, 0.1667, 0.3713], ["C", 0.3333, 0.5, 0.3713], ["C", 0.5, 0.8333, 0.3713], ["C", 0.5, 0.3333, 0.3713], ["C", 0.6667, 0.6667, 0.3713], ["C", 0.8333, 0.0, 0.3713], ["C", 0.6667, 0.1667, 0.3713], ["C", 0.8333, 0.5, 0.3713], ["C", 0.0, 0.8333, 0.3713], ["C", 0.0, 0.3333, 0.3713], ["H", 0.1667, 0.6667, 0.3475], ["H", 0.3333, 0.0, 0.3475], ["H", 0.1667, 0.1667, 0.3475], ["H", 0.3333, 0.5, 0.3475], ["H", 0.5, 0.8333, 0.3475], ["H", 0.5, 0.3333, 0.3475], ["H", 0.6667, 0.6667, 0.3475], ["H", 0.8333, 0.0, 0.3475], ["H", 0.6667, 0.1667, 0.3475], ["H", 0.8333, 0.5, 0.3475], ["H", 0.0, 0.8333, 0.3475], ["H", 0.0, 0.3333, 0.3475], ["Si", 0.0065, 0.5004, 0.0014], ["Si", 0.1688, 0.8301, 0.9995], ["Si", 0.002, 0.9966, 0.9987], ["Si", 0.1686, 0.334, 0.9992], ["Si", 0.3406, 0.6704, 0.9995], ["Si", 0.3395, 0.165, 0.0007], ["Si", 0.5026, 0.5006, 0.0], ["Si", 0.6702, 0.8339, 0.9985], ["Si", 0.5033, 0.9998, 0.0011], ["Si", 0.6674, 0.3293, 0.0019], ["Si", 0.8382, 0.6664, 0.0008], ["Si", 0.8372, 0.1645, 0.9997], ["C", 0.1718, 0.6671, 0.0143], ["C", 0.3348, 0.9976, 0.0139], ["C", 0.1704, 0.1655, 0.0122], ["C", 0.3359, 0.5005, 0.0135], ["C", 0.5059, 0.8353, 0.0137], ["C", 0.5025, 0.3333, 0.0145], ["C", 0.6701, 0.6672, 0.0133], ["C", 0.8368, 0.9983, 0.0134], ["C", 0.6705, 0.1653, 0.0145], ["C", 0.8355, 0.4977, 0.0137], ["C", 0.0039, 0.833, 0.0139], ["C", 0.0024, 0.332, 0.0141], ["Si", 0.1678, 0.6669, 0.056], ["Si", 0.3329, 0.9991, 0.0561], ["Si", 0.1672, 0.1663, 0.0554], ["Si", 0.3334, 0.5001, 0.0556], ["Si", 0.5013, 0.8338, 0.0558], ["Si", 0.5001, 0.3334, 0.0563], ["Si", 0.6671, 0.6672, 0.0557], ["Si", 0.8337, 0.9993, 0.0556], ["Si", 0.6676, 0.1662, 0.0563], ["Si", 0.8334, 0.4993, 0.0562], ["Si", 0.0007, 0.8336, 0.0559], ["Si", 0.0005, 0.333, 0.056], ["C", 0.1667, 0.5, 0.0698], ["C", 0.3333, 0.8333, 0.0698], ["C", 0.1667, 1.0, 0.0698], ["C", 0.3333, 0.3333, 0.0698], ["C", 0.5, 0.6667, 0.0698], ["C", 0.5, 0.1667, 0.0698], ["C", 0.6667, 0.5, 0.0698], ["C", 0.8333, 0.8333, 0.0698], ["C", 0.6667, 1.0, 0.0698], ["C", 0.8333, 0.3333, 0.0698], ["C", 0.0, 0.6667, 0.0698], ["C", 0.0, 0.1667, 0.0698], ["Si", 0.1667, 0.5, 0.1119], ["Si", 0.3333, 0.8333, 0.1119], ["Si", 0.1667, 1.0, 0.1119], ["Si", 0.3333, 0.3333, 0.1119], ["Si", 0.5, 0.6667, 0.1119], ["Si", 0.5, 0.1667, 0.1119], ["Si", 0.6667, 0.5, 0.1119], ["Si", 0.8333, 0.8333, 0.1119], ["Si", 0.6667, 1.0, 0.1119], ["Si", 0.8333, 0.3333, 0.1119], ["Si", 0.0, 0.6667, 0.1119], ["Si", 0.0, 0.1667, 0.1119], ["C", 0.1667, 0.6667, 0.126], ["C", 0.3333, 0.0, 0.126], ["C", 0.1667, 0.1667, 0.126], ["C", 0.3333, 0.5, 0.126], ["C", 0.5, 0.8333, 0.126], ["C", 0.5, 0.3333, 0.126], ["C", 0.6667, 0.6667, 0.126], ["C", 0.8333, 0.0, 0.126], ["C", 0.6667, 0.1667, 0.126], ["C", 0.8333, 0.5, 0.126], ["C", 0.0, 0.8333, 0.126], ["C", 0.0, 0.3333, 0.126], ["Si", 0.1667, 0.6667, 0.1679], ["Si", 0.3333, 0.0, 0.1679], ["Si", 0.1667, 0.1667, 0.1679], ["Si", 0.3333, 0.5, 0.1679], ["Si", 0.5, 0.8333, 0.1679], ["Si", 0.5, 0.3333, 0.1679], ["Si", 0.6667, 0.6667, 0.1679], ["Si", 0.8333, 0.0, 0.1679], ["Si", 0.6667, 0.1667, 0.1679], ["Si", 0.8333, 0.5, 0.1679], ["Si", 0.0, 0.8333, 0.1679], ["Si", 0.0, 0.3333, 0.1679], ["C", 1.0, 0.5, 0.1818], ["C", 0.1667, 0.8333, 0.1818], ["C", 0.0, 0.0, 0.1818], ["C", 0.1667, 0.3333, 0.1818], ["C", 0.3333, 0.6667, 0.1818], ["C", 0.3333, 0.1667, 0.1818], ["C", 0.5, 0.5, 0.1818], ["C", 0.6667, 0.8333, 0.1818], ["C", 0.5, 1.0, 0.1818], ["C", 0.6667, 0.3333, 0.1818], ["C", 0.8333, 0.6667, 0.1818], ["C", 0.8333, 0.1667, 0.1818], ["Si", 1.0, 0.5, 0.2239], ["Si", 0.1667, 0.8333, 0.2239], ["Si", 0.0, 0.0, 0.2239], ["Si", 0.1667, 0.3333, 0.2239], ["Si", 0.3333, 0.6667, 0.2239], ["Si", 0.3333, 0.1667, 0.2239], ["Si", 0.5, 0.5, 0.2239], ["Si", 0.6667, 0.8333, 0.2239], ["Si", 0.5, 1.0, 0.2239], ["Si", 0.6667, 0.3333, 0.2239], ["Si", 0.8333, 0.6667, 0.2239], ["Si", 0.8333, 0.1667, 0.2239], ["C", 0.1667, 0.6667, 0.2379], ["C", 0.3333, 0.0, 0.2379], ["C", 0.1667, 0.1667, 0.2379], ["C", 0.3333, 0.5, 0.2379], ["C", 0.5, 0.8333, 0.2379], ["C", 0.5, 0.3333, 0.2379], ["C", 0.6667, 0.6667, 0.2379], ["C", 0.8333, 0.0, 0.2379], ["C", 0.6667, 0.1667, 0.2379], ["C", 0.8333, 0.5, 0.2379], ["C", 0.0, 0.8333, 0.2379], ["C", 0.0, 0.3333, 0.2379], ["H", 0.1667, 0.6667, 0.2617], ["H", 0.3333, 0.0, 0.2617], ["H", 0.1667, 0.1667, 0.2617], ["H", 0.3333, 0.5, 0.2617], ["H", 0.5, 0.8333, 0.2617], ["H", 0.5, 0.3333, 0.2617], ["H", 0.6667, 0.6667, 0.2617], ["H", 0.8333, 0.0, 0.2617], ["H", 0.6667, 0.1667, 0.2617], ["H", 0.8333, 0.5, 0.2617], ["H", 0.0, 0.8333, 0.2617], ["H", 0.0, 0.3333, 0.2617], ["Mg", 0.5444, 0.958, 0.7392], ["O", 0.2096, 0.0884, 0.8495], ["O", 0.4539, 0.6373, 0.8076], ["Mg", 0.0307, 0.9013, 0.8405], ["O", 0.3063, 0.2353, 0.7491], ["O", 0.1111, 0.5731, 0.7233], ["N", 0.8648, 0.5441, 0.7448], ["O", 0.4944, 0.9994, 0.648], ["O", 0.4532, 0.8688, 0.8931], ["Mg", 0.8432, 0.0765, 0.7326], ["O", 0.5048, 0.0203, 0.9645], ["O", 0.1124, 0.576, 0.7968], ["Mg", 0.9821, 0.8409, 0.7818], ["Mg", 0.2382, 0.773, 0.7817], ["Mg", 0.9465, 0.3714, 0.716], ["Mg", 0.3063, 0.8703, 0.668], ["O", 0.6698, 0.7468, 0.9063], ["N", 0.8295, 0.6538, 0.648], ["O", 0.873, 0.9237, 0.7103], ["Mg", 0.1364, 0.1958, 0.8234], ["Mg", 0.9705, 0.2836, 0.8764], ["Si", 0.0224, 0.6568, 0.7286], ["Mg", 0.3156, 0.0335, 0.8188], ["O", 0.8346, 0.6639, 0.8045], ["O", 0.159, 0.7132, 0.9003], ["O", 0.5259, 0.1605, 0.9142], ["Mg", 0.8326, 0.0228, 0.67], ["O", 0.1688, 0.338, 0.859], ["O", 0.1305, 0.8067, 0.6445], ["O", 0.5027, 0.4983, 0.9637], ["N", 0.8867, 0.766, 0.8707], ["N", 0.4287, 0.0593, 0.763], ["O", 0.0004, 0.5245, 0.6471], ["Mg", 0.3344, 0.3366, 0.9442], ["O", 0.4532, 0.2935, 0.693], ["O", 0.1751, 0.3524, 0.6459], ["O", 0.6685, 0.8498, 0.6471], ["Mg", 0.8012, 0.9078, 0.8758], ["O", 0.7711, 0.3276, 0.7998], ["Mg", 0.638, 0.471, 0.666], ["Si", 0.4744, 0.6618, 0.7716], ["N", 0.6321, 0.255, 0.8549], ["O", 0.9837, 0.9972, 0.6466], ["O", 0.1614, 0.8187, 0.963], ["O", 0.6404, 0.7185, 0.7622], ["O", 0.5029, 0.6789, 0.6998], ["Si", 0.3032, 0.714, 0.8868], ["Mg", 0.5074, 0.0524, 0.8716], ["N", 0.7463, 0.535, 0.9097], ["Mg", 0.811, 0.024, 0.808], ["Mg", 0.6928, 0.7373, 0.7182], ["O", 0.7081, 0.0346, 0.7716], ["Mg", 0.836, 0.4738, 0.9424], ["O", 0.1109, 0.8058, 0.7488], ["Si", 0.5108, 0.1614, 0.9489], ["O", 0.9822, 0.9992, 0.8068], ["O", 0.2537, 0.4337, 0.699], ["Si", 0.9801, 0.6599, 0.6584], ["Mg", 0.383, 0.5579, 0.6658], ["O", 0.3766, 0.8502, 0.7071], ["O", 0.9681, 0.2369, 0.6901], ["O", 0.3518, 0.6898, 0.9638], ["Mg", 0.4877, 0.8084, 0.8336], ["Mg", 0.5379, 0.8559, 0.6773], ["O", 0.1659, 0.3331, 0.9628], ["Si", 0.7163, 0.6336, 0.8835], ["Mg", 0.2275, 0.5088, 0.8221], ["O", 0.994, 0.9816, 0.962], ["O", 0.4617, 0.9765, 0.8281], ["Si", 0.7129, 0.438, 0.7253], ["Mg", 0.3216, 0.6451, 0.7213], ["Mg", 0.9964, 0.3293, 0.9417], ["Mg", 0.6745, 0.6307, 0.941], ["Mg", 0.9513, 0.5802, 0.8861], ["O", 0.0089, 0.7109, 0.6941], ["O", 0.326, 0.1605, 0.6436], ["O", 0.4095, 0.77, 0.7628], ["O", 0.5899, 0.3611, 0.7536], ["O", 0.1365, 0.8454, 0.8107], ["O", 0.8455, 0.1621, 0.9636], ["Mg", 0.6953, 0.3301, 0.8958], ["Mg", 0.9988, 0.6362, 0.8198], ["O", 0.856, 0.2037, 0.8375], ["O", 0.2975, 0.6677, 0.8526], ["O", 0.6724, 0.8324, 0.9615], ["O", 0.9809, 0.2721, 0.7483], ["O", 0.6581, 0.5377, 0.7087], ["Mg", 0.366, 0.4728, 0.8803], ["Mg", 0.6748, 0.1822, 0.6709], ["O", 0.3379, 0.6949, 0.6469], ["O", 0.8083, 0.1579, 0.6444], ["O", 0.3282, 0.6025, 0.9079], ["O", 0.6943, 0.875, 0.838], ["Mg", 0.5127, 0.3441, 0.8427], ["O", 0.9424, 0.0869, 0.8988], ["Mg", 0.1853, 0.3238, 0.7572], ["O", 0.6571, 0.3231, 0.6447], ["Mg", 0.1834, 0.6618, 0.9422], ["O", 0.3311, 0.3073, 0.9041], ["O", 0.4952, 0.4961, 0.6445], ["O", 0.0116, 0.5029, 0.9648], ["Mg", 0.7488, 0.4873, 0.7823], ["O", 0.6541, 0.311, 0.9642], ["O", 0.679, 0.0267, 0.7025], ["Mg", 0.8492, 0.0093, 0.9398], ["Mg", 0.4329, 0.4317, 0.7201], ["Si", 0.4297, 0.2182, 0.7664], ["O", 0.4304, 0.2483, 0.803], ["Si", 0.3123, 0.1652, 0.6786], ["Mg", 0.2928, 0.9563, 0.7288], ["Si", 0.1305, 0.2974, 0.6801], ["N", 0.9071, 0.3819, 0.9085], ["O", 0.3664, 0.5173, 0.7524], ["O", 0.7449, 0.3343, 0.7045], ["Mg", 0.5036, 0.7642, 0.9297], ["Mg", 0.6713, 0.6854, 0.8234], ["Mg", 0.0096, 0.828, 0.942], ["Si", 0.7877, 0.3135, 0.8364], ["Mg", 0.5937, 0.1034, 0.7935], ["O", 0.1429, 0.3363, 0.7978], ["Mg", 0.0265, 0.9324, 0.6845], ["Mg", 0.9822, 0.3704, 0.7847], ["N", 0.5735, 0.5437, 0.8591], ["Mg", 0.1622, 0.1728, 0.8841], ["O", 0.3698, 0.174, 0.963], ["O", 0.8454, 0.6617, 0.9641], ["O", 0.1649, 0.1686, 0.6877], ["O", 0.9159, 0.476, 0.8475], ["O", 0.2485, 0.9994, 0.6903]]}, "definitions": "The barrier for holes is the channel's valence edge less the insulator's, and that for electrons is the insulator's conduction edge less the channel's. By our own rule, the glass's valence edge passes over one filled level for every 20 anions, which in oxides usually puts it 0.2 to 0.7 eV under the highest, and with nitrogen can put it further. Its conduction edge passes over up to as many empty levels that are spread over fewer than ten atoms.", "run_times": ["r²SCAN and HSE06 on the channel's crystal (8 atoms): 8 s on 16 vCPUs (Intel Xeon).", "melt, quench and vibrations of the glass with PET-MAD, 6 runs (129 atoms): 1,455 to 1,826 s each on 4 vCPUs (Intel Xeon).", "r²SCAN relaxation of the glass in the DFT code, 6 runs (129 atoms): 192 to 346 s each on 16 vCPUs (Intel Xeon).", "levels of the glass in the DFT code, once with HSE06 and twice with dielectric-dependent PBE0, 6 runs (129 atoms): 408 to 715 s each on 16 vCPUs (Intel Xeon).", "melt and quench of the insulator on the channel with PET-MAD, 10 runs (297 atoms): 570 to 1,697 s each on 16 vCPUs (AMD EPYC, Intel Xeon).", "r²SCAN relaxation of the stack in the DFT code, 10 runs (393 atoms): 175 to 640 s each on 16 vCPUs (Intel Xeon)."]}